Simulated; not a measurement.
{"formula": "IrSiTe", "space_group": "P2_1/c", "property": "surface energy and band edges", "of": {"face": "(0 1 0)", "termination": "Si, with Te at 0.18 Å beneath it as cut"}, "method": {"name": "r²SCAN on a slab, with HSE06 for the band edges that are marked so", "program": "dft", "known_error": "In our tests on ten faces, ionisation energies were on average 0.4 eV off in HSE06 and 0.8 in r²SCAN, and up to 1.1 and 1.7 too low (MgO), and seven faces' affinities 0.3 and 0.4 eV off on average, and up to 0.9 and 1.2; the surface energy is untested."}, "notes": ["The band edges are the crystal's own, and leave out the face's states in the gap.", "The cut breaks 5.4 Ir–Si (2.36 Å) and 5.4 Ir–Te (2.71 Å) bonds per nm², for the two new faces together.", "The slab is bare and stoichiometric. A learned potential (PET-OMat) chose its cut and starting positions, from which r²SCAN relaxed it, with its middle held. A reconstruction may have been missed.", "The values leave out spin–orbit coupling."], "caution": "The crystal's structure or ground state is in some doubt; see the notes after the results.", "structure": {"cell": {"a": 6.358, "b": 6.289, "c": 6.363, "beta": 113.54}, "sites": [["Ir", "4e", 0.2108, 0.016, 0.2058], ["Si", "4e", 0.143, 0.1477, 0.8328], ["Te", "4e", 0.3405, 0.6191, 0.1417]], "relaxed_in": "r²SCAN", "starting_structure": "a calculated one from the Alexandria database", "slab": {"atoms": 36, "thickness_A": 18.9, "surface_cell": {"a": 6.36, "b": 6.36, "gamma": 113.5}}}, "values": {"surface_energy_J_per_m2": 1.44, "ionisation_energy_eV": 5.51, "electron_affinity_eV": 4.39, "ionisation_energy_hse06_eV": 5.72, "electron_affinity_hse06_eV": 4.19, "gap_at_face_eV": 0.41, "filled_surface_states_above_valence_top_eV": 0.35, "empty_surface_states_below_conduction_bottom_eV": 0.37, "tensile_surface_stress_averaged_over_directions_N_per_m": 0.0, "outer_atoms_move_out_from_slab_middle_A": {"Si": -0.08}}, "ground_state": {"method": "r²SCAN", "program": "dft", "energy_above_hull_meV_per_atom": 0, "magnetic_order": "none"}, "notes_on_the_results": {"notes": ["The band edges in HSE06 rest on its gap for the crystal, of 1.53 eV. In our tests on eight semiconductors of Ru or Ir, HSE06's gaps were 0.3 eV wider than measured on average, and r²SCAN's were the nearer in six.", "The remaining notes are on the crystal's structure and ground state.", "Without spin–orbit coupling, a narrow gap in r²SCAN of a compound of Sb, Te, Hg or Tl can be too wide as well as too narrow."]}, "run_times": {"this_property": ["The learned potential PET-OMat, first guess at the structure, which DFT may not use (12 atoms): 9 s on 4 vCPUs (AMD EPYC).", "The learned potential PET-OMat, screening and relaxations of candidate slabs, 3 runs (at most 128 atoms): from 41 s (1 face) to 4.0 min (14 faces) on 16 vCPUs (AMD EPYC), summing to 5.5 min.", "r²SCAN relaxation in a fixed cell, 7 runs (cell with vacuum): from 13 s (24 atoms, 9 k-points, 5 steps) to 68 s (36 atoms, 36 k-points, 5 steps) on 16 vCPUs (AMD EPYC), summing to 3.6 min.", "r²SCAN single point, 8 runs: from 14 s (24 atoms, 25 k-points, cell with vacuum) to 74 s (36 atoms, 81 k-points, cell with vacuum) on 16 vCPUs (AMD EPYC), summing to 4.2 min.", "r²SCAN single point, 4 runs: from 17 s to 23 s (both of those: 24 atoms, 9 k-points, cell with vacuum) on 4 vCPUs (AMD EPYC), summing to 79 s.", "r²SCAN single point with band energies, 2 runs (36 atoms, 25 k-points, cell with vacuum): 37 s (bands at 16 k-points) and 70 s (bands at 20 k-points) on 16 vCPUs (AMD EPYC).", "r²SCAN single point with band energies, 2 runs (12 atoms, bands at 1 k-point): 7 s (36 k-points) and 10 s (72 k-points) on 4 vCPUs (AMD EPYC).", "HSE06 single point with band energies (12 atoms, 72 k-points, bands at 8 k-points): 34 s on 16 vCPUs (AMD EPYC).", "HSE06 single point, 3 runs (24 atoms, cell with vacuum): from 47 s (9 k-points) to 99 s (16 k-points) on 16 vCPUs (AMD EPYC), summing to 3.3 min.", "Together these used 5.2 vCPU-hours.", "These runs were for 3 cuts of its faces together."]}}